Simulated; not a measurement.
{"formula": "Cs2NaTbBr6", "space_group": "Fm-3m", "property": "relaxed structure and formation energy", "method": {"name": "r²SCAN+rVV10", "program": "our DFT code"}, "notes": ["A learned potential took the relaxation's first steps, and DFT finished it. No distortion of lower symmetry was looked for, except any that an order of spins or orbitals brings, so the crystal may be unstable against one.", "The hull is built from a list of measured and predicted phases of these elements, in the same method. Most of those were relaxed by a learned potential and then loosely by DFT, which in a few left the potential's cell as it was.", "Our list of phases has no other structure of this formula, so none was compared.", "Tb is calculated as trivalent, with its 4f electrons held in the core, so their moment and levels are left out. Its PAW file is pslibrary's, regenerated with an added f projector that was set by agreement with VASP.", "Holding 4f in the core leaves false steps in formation energy from one lanthanide to the next. The energy above the hull mostly cancels these steps. A frozen 4f shell overstates the lanthanides' contraction. In our r²SCAN tests against measured cells, insulators' volumes were typically 2% too large with Pr or Nd and 1 to 2% too small with Dy to Tm, against 0.5% too large with Y, La or Lu.", "The gap in r²SCAN+rVV10 is usually too narrow, but the 4f levels that are left out, above all Pr's and Tb's, can really lie inside a wide gap, and make the real one narrower still."], "values": {"formation_energy_eV_per_atom": -2.105, "energy_above_hull_meV_per_atom": 0, "band_gap_eV": 4.76, "gap_is_direct": true, "least_direct_gap_eV": 4.76, "density_g_per_cm3": 4.35, "volume_Å3_per_atom": 35.37, "magnetic_order_without_4f_moments": "none", "dimensions_of_bonding": 3, "is_polar": false, "nearest_neighbours_Å": {"Tb–Br": 2.78, "Na–Br": 2.84, "Cs–Br": 3.97}, "neighbours": {"Cs": "12 Br at 3.97 Å [CsBr₁₂ cuboctahedron]", "Na": "6 Br at 2.84 Å [NaBr₆ octahedron]", "Tb": "6 Br at 2.78 Å [TbBr₆ octahedron]", "Br": "1 Tb at 2.78 Å, 1 Na at 2.84 Å and 4 Cs at 3.97 Å"}, "lowest_mixture_of_other_formulas": [{"formula": "Cs3Tb2Br9", "space_group": "R-3c", "share_of_atoms": 0.467, "formation_energy_eV_per_atom": -2.171, "structure_is_from": "the Materials Project"}, {"formula": "Cs3TbBr6", "space_group": "P2_1/c", "share_of_atoms": 0.333, "formation_energy_eV_per_atom": -2.152, "structure_is_by_analogy": true}, {"formula": "NaBr", "space_group": "Fm-3m", "share_of_atoms": 0.2, "formation_energy_eV_per_atom": -1.8, "structure_is_from": "the Materials Project"}], "energy_above_that_mixture_meV_per_atom": -14}, "structure": {"cell": {"a": 11.227}, "sites": [["Cs", "8c", 0.25, 0.25, 0.25], ["Na", "4a", 0, 0, 0], ["Tb", "4b", 0.5, 0.5, 0.5], ["Br", "24e", 0.2528, 0, 0]], "relaxed_in": "r²SCAN+rVV10", "before_relaxation": {"source": "a calculated one from the Open Quantum Materials Database", "space_group": "Fm-3m", "cell": {"a": 11.486}, "sites": [["Cs", "8c", 0.25, 0.25, 0.25], ["Na", "4a", 0, 0, 0], ["Tb", "4b", 0.5, 0.5, 0.5], ["Br", "24e", 0.2561, 0, 0]]}}, "notes_on_the_results": {"notes": ["Through its 6 Br, Na shares corners with 6 Tb. Through its 6 Br, Tb shares corners with 6 Na. That count leaves out Cs.", "The formation energy is relative to bcc Cs, bcc Na, hcp Tb (taken without spin, though weak 5d moments would lower that metal by about 20 meV per atom in r²SCAN with 4f frozen) and solid Br₂.", "The relaxed crystal is itself among the listed phases, one built by analogy with a form of Cs₂NaYBr₆.", "No moments survive from a start with parallel spins.", "The band gap is direct, at Γ."], "on_the_method": {"known_error": "On compounds with a large volume per atom in our tests, it missed measured formation enthalpies by 0.06 eV per atom and volumes by 1.7% on average. Its competing phases and elements may have used any of our builds. Put on one zero, their energies agreed within 0.13 meV per atom in nine of ten, but about one magnetic run in fifty ended in another state."}}, "run_times": {"relaxation_and_ground_state": ["The learned potential PET-OMat, first guess at the structure, which DFT may not use (10 atoms): 13 s on 4 vCPUs (AMD EPYC).", "Our DFT code, r²SCAN+rVV10 single point (10 atoms, 3×3×3 k-mesh, spin-polarised): 15 s on 4 vCPUs (Intel Xeon).", "Our DFT code, r²SCAN+rVV10 relaxation (10 atoms, 3×3×3 k-mesh, 6 steps): 9 s on 4 vCPUs (AMD EPYC).", "Our DFT code, r²SCAN+rVV10 relaxation (10 atoms, 5×5×5 k-mesh, 2 steps): 7 s on 16 vCPUs (Intel Xeon).", "Our DFT code, r²SCAN+rVV10 single point with band energies, 2 runs (10 atoms, 3×3×3 k-mesh): 6 s (bands at 2 k-points) and 10 s (bands at 20 k-points) on 4 vCPUs (Intel Xeon).", "Together these used 5.4 vCPU-minutes."]}}